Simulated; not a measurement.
{"formula": "FeSn2F6", "space_group": "P2_1/c", "property": "relaxed structure and formation energy", "method": {"name": "r²SCAN+U (U = 2.5 eV on Fe)", "program": "dft", "known_error": "On oxides and halides with a U in our tests, it missed measured formation enthalpies by 0.03 eV per atom and volumes by 1% on average. Its competing phases and elements may have used any of our builds. Put on one zero, their energies agreed within 0.13 meV per atom in nine of ten, but about one magnetic run in fifty ended in another state."}, "notes": ["A learned potential took the relaxation's first steps, and DFT finished it. No distortion of lower symmetry was looked for, except any that an order of spins or orbitals brings, so the crystal may be unstable against one.", "The values with spin–orbit coupling rest on a further run, with no atom moved and the spins started along c. All the others leave it out.", "The hull is built from a list of measured and predicted phases of these elements, in the same method. Most of those were relaxed by a learned potential and then loosely by DFT, which in a few left the potential's cell as it was.", "The energies of the metals with a U, and of O₂, F₂ and Cl₂, each have a shift that is fitted to measured formation enthalpies.", "In our tests on fluorides of Cr and Co, the method favoured the metal's higher valence by about 0.2 eV per metal atom, which bears on the energy above the hull.", "A label such as F1 counts that element's sites, in the structure's order.", "The formation energy is relative to Fe's fitted energy, grey Sn and F₂'s fitted energy.", "Our list of phases has no other structure of this formula, so none was compared.", "In our tests on five chlorides and bromides, the gap in r²SCAN with a U was up to 1.5 eV too narrow. We have tested no fluoride, whose gap may be several eV too narrow.", "r²SCAN+U can choose the wrong magnetic order, or give one to a crystal that really has none."], "caution": "Some of these results are doubtful; see the notes after them.", "structure": {"cell": {"a": 5.681, "b": 7.843, "c": 9.237, "beta": 123.97}, "sites": [["Fe", "2a", 0, 0, 0], ["Sn", "4e", 0.2807, 0.1265, 0.7489], ["F", "4e", 0.1945, 0.1158, 0.2443], ["F", "4e", 0.2891, 0.6914, 0.605], ["F", "4e", 0.308, 0.131, 0.9849]], "relaxed_in": "r²SCAN+U (U = 2.5 eV on Fe)", "before_relaxation": {"source": "a calculated one from the Alexandria database", "space_group": "P2_1/c", "cell": {"a": 5.81, "b": 7.433, "c": 9.991, "beta": 125.12}, "sites": [["Fe", "2a", 0, 0, 0], ["Sn", "4e", 0.2729, 0.1094, 0.7635], ["F", "4e", 0.1558, 0.1131, 0.2307], ["F", "4e", 0.2996, 0.6995, 0.6097], ["F", "4e", 0.31, 0.1371, 0.9892]]}}, "values": {"formation_energy_eV_per_atom": -2.425, "energy_above_hull_meV_per_atom": 35, "band_gap_eV": 2.99, "gap_is_direct": true, "least_direct_gap_eV": 2.99, "density_g_per_cm3": 3.96, "volume_Å3_per_atom": 18.96, "magnetic_order": "antiferromagnetic", "kind_of_order_is_decided_in_this_method": false, "net_moment_μB_per_formula_unit": 0.0, "formation_energy_with_spin_orbit_eV_per_atom": -2.418, "band_gap_with_spin_orbit_eV": 2.96, "dimensions_of_bonding": 3, "is_polar": false, "nearest_neighbours_Å": {"Fe–F": 2.03, "Sn–F": 2.07}, "neighbours": {"Fe": "6 F (2 at 2.03, 2 at 2.09 and 2 at 2.10 Å) [FeF₆ octahedron, angles 84 to 96°]", "Sn": "3 F (1 at 2.07, 1 at 2.09 and 1 at 2.10 Å) [SnF₃ trigonal pyramid]", "F1": "1 Sn at 2.07 Å and 1 Fe at 2.09 Å (Sn–F–Fe 115°)", "F2": "1 Fe at 2.03 Å and 1 Sn at 2.09 Å (Fe–F–Sn 118°)", "F3": "1 Sn at 2.10 Å and 1 Fe at 2.10 Å (Sn–F–Fe 119°)"}, "shortest_distances_of_other_pairs_Å": {"Fe–Sn": 3.51}, "lowest_mixture_of_other_formulas": [{"formula": "SnF2", "space_group": "Pbcn", "share_of_atoms": 0.667, "formation_energy_eV_per_atom": -2.42, "structure_is_from": "our own calculations"}, {"formula": "FeF2", "space_group": "P4_2/mnm", "share_of_atoms": 0.333, "formation_energy_eV_per_atom": -2.537, "structure_is_from": "the Materials Project"}], "energy_above_that_mixture_meV_per_atom": 35}, "notes_on_the_results": {"notes": ["The lowest orders that were compared lie within 1 meV per magnetic atom of each other, so in this method the crystal would order only below about 10 K, if at all, unless other pairs of spins couple more strongly.", "Through its 6 F, Fe shares corners with 6 Sn. Through its 3 F, Sn shares corners with 3 Fe.", "The SnF₂ in the mixture lies 4 meV per atom below a measured form, which is in space group C2/c (COD 1523455).", "The magnetic order is undecided, since the lowest states are too close to rank with confidence.", "Occupations of the d shells' natural orbitals, out of 1 for each spin, with U = 2.5 eV on Fe: Fe, majority 1.00 × 4, 0.99 and minority 0.99, 0.09, 0.07, 0.03 × 2.", "The electrons with a U may settle in several states, and this is the lowest that a search found in this cell.", "The band gap is direct, at the zone-boundary point k = (0.5, 0.5, −0.5). The valence bands are as high at the zone-boundary point k = (0, 0.5, 0), to within 0.01 eV. Here k is in the reciprocal axes of the conventional cell."]}, "run_times": {"relaxation_and_ground_state": ["The learned potential PET-OMat, first guess at the structure, which DFT may not use (18 atoms): 10 s on 4 vCPUs (AMD EPYC).", "r²SCAN+U single point, 9 runs (18 atoms): from 12 s (36 k-points, light settings) to 35 s (36 k-points, spin-polarised) on 4 vCPUs (AMD EPYC), summing to 3.5 min.", "r²SCAN+U single point, 14 runs (spin-polarised): from 10 s (18 atoms, 36 k-points, light settings) to 31 s (18 atoms, 112 k-points) on 16 vCPUs (AMD EPYC), summing to 4.1 min.", "r²SCAN+U search for the lowest filling of the orbitals, 2 runs (18 atoms, spin-polarised, light settings): 29 s (12 k-points) and 3.5 min (8 k-points) on 4 vCPUs (AMD EPYC).", "r²SCAN+U relaxation, 4 runs (spin-polarised): from 12 s (18 atoms, 36 k-points, 2 steps) to 43 s (36 atoms, 18 k-points, 8 steps) on 16 vCPUs (AMD EPYC), summing to 1.7 min.", "r²SCAN+U single point with band energies, 3 runs (18 atoms, spin-polarised): from 12 s (24 k-points, bands at 15 k-points) to 38 s (112 k-points, bands at 112 k-points) on 16 vCPUs (AMD EPYC), summing to 79 s.", "r²SCAN+U+SOC single point with band energies (18 atoms, 24 k-points, bands at 15 k-points): 28 s on 16 vCPUs (AMD EPYC).", "Together these used 2.5 vCPU-hours."]}}